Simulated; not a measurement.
{"formula": "Hf2Ru5AlB2", "space_group": "P4/mbm", "property": "optical response and colour of a metal", "method": {"name": "r²SCAN", "program": "dft", "known_error": "In our tests on 21 metals, its reflectance near 633 nm missed the measured one by 4 percentage points in the median, but by 19 to 28 in copper, TiN and AuAl₂, and in an earlier test by 38 in VN."}, "notes": ["The spectrum is that of independent particles, without local fields or spin–orbit coupling. The free electrons' damping isn't calculated, but taken as 0.1 eV. The transitions between bands are smeared by 0.1 eV, and their lifetimes, which would smooth peaks and dips, are left out.", "A reflectance is a flat surface's at normal incidence, and the colour is that of its mirror reflection in daylight. They and ε are means over polarisations. The film is free-standing and has that mean ε, and the sunlight is AM1.5G. The sphere is far smaller than the wavelength, and a value for a range is a mean over photon energy. The dip is the lowest clear local minimum from 390 to 750 nm, and its place is only rough.", "The lowest plasmon is taken as the first energy at which ε₁ rises through zero with an ε₂ under 2, or under 5 if that zero is sharp. The strongest peak of energy loss can lie far higher. Over 8 eV ε₁ often grazes zero, so the plasmon can be many eV wide, and another zero could have counted. Its energy hasn't been tested against measurement."], "values": {"unscreened_plasma_energy_of_free_electrons_eV": 3.67, "least_unscreened_plasma_energy_over_polarisations_eV": 2.71, "polarisation_of_plasmon_and_onset": "along c", "lowest_plasmon_eV": 22.69, "interband_onset_eV": null, "reflectance_percent": {"450 nm": 46, "550 nm": 44, "633 nm": 41, "650 nm": 41}, "permittivity_at_633_nm": {"ε1": 9.9, "ε2": 13}, "dip_in_reflectance": {"wavelength_nm": 660, "reflectance_percent": 41}, "interband_ε2": {"0.5 eV": 58, "0.75 eV": 43, "1 eV": 27, "1.25 eV": 19, "1.5 eV": 15, "2 eV": 13, "3 eV": 20, "5 eV": 11}, "colour_CIELAB": {"L*": 72, "a*": -1, "b*": -3, "C*": 3}, "sunlight_absorbed_by_an_opaque_piece_percent": 49, "daylight_through_a_10_nm_film_percent": 28, "width_of_hyperbolic_range_eV": 0.0, "absorption_of_a_small_sphere_in_water_um2_per_um3": {"400 to 700 nm": 9.2, "700 to 1350 nm": 7.2}, "mean_interband_ε2_from_800_to_2500_nm": 31}, "structure": {"cell": {"a": 9.288, "c": 3.053}, "sites": [["Hf", "4g", 0.1756, 0.6756, 0], ["Ru", "2c", 0, 0.5, 0.5], ["Ru", "8j", 0.0704, 0.2151, 0.5], ["Al", "2a", 0, 0, 0], ["B", "4g", 0.3754, 0.8754, 0]], "relaxed_in": "r²SCAN", "starting_structure": "a calculated one from the Alexandria database"}, "ground_state": {"method": "r²SCAN", "program": "dft", "energy_above_hull_meV_per_atom": 0, "magnetic_order": "none"}, "notes_on_the_results": {"notes": ["The free electrons' plasma energy is 3.67 eV (2.7 across c and 5.1 along c). The plasmon is given for light polarised along c, where the crystal conducts best. That polarisation's ε₁ first rises through zero at 1.21 eV, but with an ε₂ of 14 that is too damped to count as a plasmon. The lowest zero that is sharp, or has little loss, is the plasmon at 22.69 eV.", "Up to 8 eV, the mean ε₂ of the transitions between bands has a local peak of 21 at 3.2 eV. For light polarised along c, the ε₂ of the transitions between bands is already over 1 at 0.3 eV, the lowest energy that is looked at, so no onset is given. A clear window, in which it stays under 1 just above the plasmon, is looked for only where the plasmon lies under 5 eV.", "Between 0.5 and 5 eV, a small sphere of it in water absorbs with its most prominent peak at 1.60 eV, where its cross-section for each volume is 9.5 μm² per μm³ and ε is 3.5 + 14i for the polarisation that absorbs most. By 5 eV that cross-section has risen further, to 46. The sphere's plasmon needs ε₁ near −3.5 and a small ε₂.", "From 4.96 eV to 5.85 eV, ε₁ is negative for one polarisation and positive for another, and that is the widest of several such stretches. But to count as hyperbolic it has to be larger in size than ε₂ in both, and no such range is 0.05 eV wide. Within that stretch it comes nearest at 5.62 eV, where ε is −1.2 + 11i across c and 1.4 + 12i along c."]}, "run_times": {"this_property": ["r²SCAN single point with independent-particle optics (20 atoms, 224 k-points, 112-point k-mesh for the optics, 297 bands, k·p interpolation between the k-points): 6.8 min on 4 vCPUs (Intel Xeon)."]}}